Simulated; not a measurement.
{"material": "amorphous Ge₂₈Se₄₉S₂₃", "family": "selector and phase-change alloys", "design": {"base": "Se", "second": "Ge", "second_percent": 28, "third": "S", "third_percent": 23, "fourth": null, "fourth_percent": 0}, "nominal_atomic_percent": {"Ge": 28.0, "S": 23.0, "Se": 49.0}, "method": "One cell of this glass, which learned potentials quenched from the melt and DFT then relaxed. One cell's values scatter about the glass's. The melts were cooled under a load, which was chosen to bring six trial glasses near their measured densities. So fast a quench leaves more disorder than a real glass has, and the composition may really crystallise or unmix. VASP then calculated the cells in r²SCAN+rVV10 at one k-point, without spin. A learned potential proposes how the ions follow a strain or a field, and directions in which it slides are pinned. That can leave one cell's modulus a fifth too high. The moduli are Voigt's averages, an upper bound. Neighbours are counted within 0.4 Å of the sum of their covalent radii but not across four-membered rings, and their means are over the atoms. The mean bond length averages each kind of bond's median. The formation energy is from the elements' crystals and molecules, with no correction. The electrons' responses are plain r²SCAN's. The spectrum is of independent electrons on a finer mesh, with the empty bands raised by HSE06's shift. Tauc's line is fitted where α is 100,000 to 400,000 per cm. The index is at 1550 nm, from that spectrum alone. The index leaves out the defects' absorption, below the Tauc gap or under 0.25 eV in r²SCAN. A nearly gapless cell's index can be a fifth from the others'.", "check_against_measurements": {"summary": "Against measurements on chalcogenide films and glasses, this method's mean error, and its root-mean-square error in a change, were: density 3% low and 4% (32 cases, and 1 with no value); Young's modulus 14% low and 20% (32 cases); index 7% high and 11% (18 cases); dielectric constant κ 4% high and 24% (8 cases, and 2 with no value); Tauc gap 22% low and 29% (27 cases). Over amorphous materials of all sorts, they were 1% high and 2% for 50 bond lengths, and 1% high and 13% for 53 coordination numbers. Between like materials the Tauc gap did no better than predicting no change. There were too few cases to judge dielectric constant κ. No formation energy or thermal conductivity was compared.", "properties": {"density": {"bar": "met", "least_change_taken_as_resolved": "10%"}, "Young's modulus": {"bar": "missed, with an error in a change of 20%, against a bar of 13% and 44% for predicting no change", "least_change_taken_as_resolved": "22%"}, "refractive index": {"bar": "missed, with an error in a change of 11%, against a bar of 3.5% and 22% for predicting no change", "least_change_taken_as_resolved": "13%"}, "mean bond length": {"bar": "missed, with an error in a change of 2.7% among films, against a bar of 2% and 22% for predicting no change", "least_change_taken_as_resolved": "4%"}, "mean coordination number": {"bar": "missed, with an error in a change of 13% (15% among films), against a bar of 10% and 69% for predicting no change", "least_change_taken_as_resolved": "17%"}}, "failed": {"Tauc gap, between like materials": "an error in a change of 29%, against a bar of 9% and 24% for predicting no change"}}, "atoms_in_the_cell": {"Ge": 28, "S": 23, "Se": 49}, "density_g_per_cm3": 3.666, "youngs_modulus_gpa": 14.737, "mean_coordination": 2.58, "mean_bond_length_angstrom": 2.326, "formation_energy_ev_per_atom": -0.196, "static_dielectric_constant": 9.075, "refractive_index": 2.337, "tauc_gap_ev": 1.906, "bulk_modulus_gpa": 11.9, "shear_modulus_gpa": 5.696, "electronic_dielectric_constant": 5.437, "hse06_gap_between_levels_at_gamma_ev": 1.863, "failures": [], "structure_from_the_learned_potential": {"cubic_cell_side_angstrom": 14.422, "positions_angstrom": {"Ge": [[10.257, 3.808, 12.368], [0.631, 10.602, 4.406], [9.203, 0.083, 3.197], [1.677, 0.453, 1.843], [10.236, 11.722, 12.248], [6.548, 8.603, 4.989], [5.96, 4.808, 9.161], [10.488, 9.594, 10.133], [9.169, 6.082, 5.08], [13.984, 4.74, 10.023], [1.678, 12.732, 7.601], [1.062, 0.856, 5.294], [1.327, 3.817, 3.11], [7.913, 10.644, 7.734], [2.977, 9.654, 13.02], [10.84, 2.388, 1.148], [12.1, 4.293, 3.916], [2.517, 4.917, 8.638], [12.376, 9.115, 2.566], [4.321, 6.986, 11.11], [10.406, 11.838, 1.106], [7.953, 2.053, 10.403], [13.674, 2.514, 13.533], [11.844, 6.903, 11.914], [7.223, 13.897, 9.139], [2.343, 11.812, 10.412], [3.544, 9.273, 3.563], [8.049, 13.608, 5.756]], "S": [[0.317, 14.224, 3.499], [1.945, 10.166, 0.509], [1.203, 2.579, 1.256], [2.734, 14.165, 6.288], [9.302, 11.999, 6.644], [7.324, 4.937, 5.039], [13.992, 6.249, 8.355], [8.773, 13.309, 12.792], [6.094, 0.819, 10.538], [8.28, 2.791, 12.474], [10.134, 5.659, 11.13], [2.104, 2.766, 4.95], [12.319, 8.335, 10.266], [14.085, 5.264, 3.465], [12.154, 2.291, 2.971], [1.502, 3.65, 10.181], [3.588, 7.519, 13.153], [1.42, 10.084, 11.461], [5.575, 3.193, 1.246], [11.821, 11.789, 13.804], [6.051, 10.016, 6.686], [2.671, 11.326, 4.002], [9.526, 0.802, 5.301]], "Se": [[10.713, 4.531, 0.136], [3.959, 0.108, 2.412], [13.076, 7.513, 0.934], [14.133, 11.603, 6.547], [9.398, 0.381, 9.524], [3.185, 11.087, 8.29], [7.315, 13.115, 3.559], [8.009, 3.728, 8.759], [11.218, 8.038, 13.911], [0.82, 13.598, 0.033], [6.27, 8.167, 10.43], [4.886, 1.215, 0.563], [5.143, 4.779, 11.392], [10.707, 5.868, 6.889], [4.944, 10.889, 12.536], [6.161, 7.054, 8.361], [6.242, 14.345, 7.036], [8.629, 1.766, 1.674], [0.825, 13.494, 9.664], [5.506, 6.47, 5.264], [11.217, 11.852, 10.118], [3.849, 12.86, 11.904], [0.898, 0.769, 12.74], [10.119, 9.701, 2.066], [9.157, 9.589, 12.104], [9.397, 8.834, 8.209], [3.156, 5.331, 2.864], [13.859, 5.717, 12.168], [8.873, 8.424, 4.895], [11.193, 13.309, 2.772], [13.661, 0.943, 6.842], [7.04, 11.621, 9.726], [11.884, 2.189, 11.476], [12.41, 8.475, 4.847], [2.249, 8.351, 1.731], [11.591, 3.817, 6.196], [8.201, 12.275, 0.249], [11.904, 0.87, 14.158], [4.356, 3.744, 7.77], [13.73, 11.097, 2.537], [5.803, 9.626, 2.977], [3.335, 8.111, 5.555], [12.609, 13.411, 6.103], [10.454, 5.742, 3.086], [2.61, 7.152, 9.472], [0.374, 8.364, 5.149], [4.108, 4.757, 0.8], [0.817, 5.064, 6.96], [12.271, 3.243, 9.374]]}}, "structure_relaxed_by_dft": {"cubic_cell_side_angstrom": 14.435, "positions_angstrom": {"Ge": [[10.308, 3.812, 12.406], [0.645, 10.648, 4.413], [9.234, 0.107, 3.189], [1.676, 0.446, 1.866], [10.222, 11.742, 12.253], [6.541, 8.562, 4.97], [5.956, 4.836, 9.175], [10.444, 9.602, 10.134], [9.189, 6.069, 5.097], [13.919, 4.735, 9.968], [1.65, 12.734, 7.606], [1.063, 0.866, 5.287], [1.356, 3.819, 3.105], [7.883, 10.645, 7.713], [2.997, 9.655, 13.075], [10.909, 2.409, 1.168], [12.147, 4.303, 3.96], [2.489, 4.903, 8.658], [12.398, 9.19, 2.542], [4.309, 7.008, 11.123], [10.43, 11.896, 1.103], [7.977, 2.062, 10.42], [13.753, 2.562, 13.522], [11.841, 6.936, 11.93], [7.252, 13.895, 9.158], [2.361, 11.783, 10.408], [3.523, 9.227, 3.58], [8.063, 13.624, 5.759]], "S": [[0.294, 14.22, 3.512], [1.922, 10.175, 0.533], [1.197, 2.572, 1.256], [2.715, 14.155, 6.288], [9.31, 12.014, 6.674], [7.351, 4.903, 4.933], [13.988, 6.244, 8.287], [8.751, 13.327, 12.816], [6.118, 0.809, 10.561], [8.319, 2.786, 12.499], [10.129, 5.667, 11.181], [2.179, 2.741, 4.906], [12.261, 8.312, 10.209], [14.136, 5.272, 3.454], [12.171, 2.285, 3.032], [1.418, 3.625, 10.186], [3.625, 7.517, 13.2], [1.448, 10.064, 11.492], [5.587, 3.158, 1.256], [11.832, 11.84, 13.806], [6.028, 10.036, 6.621], [2.722, 11.315, 4.046], [9.555, 0.807, 5.308]], "Se": [[10.763, 4.553, 0.161], [3.953, 0.113, 2.46], [13.074, 7.527, 0.963], [14.11, 11.624, 6.549], [9.424, 0.376, 9.558], [3.121, 11.038, 8.252], [7.351, 13.135, 3.543], [8.013, 3.749, 8.776], [11.249, 8.12, 13.907], [0.855, 13.602, 0.036], [6.223, 8.218, 10.412], [4.872, 1.189, 0.587], [5.156, 4.801, 11.416], [10.725, 5.901, 6.91], [4.975, 10.888, 12.594], [6.085, 7.073, 8.34], [6.266, 14.367, 7.052], [8.682, 1.782, 1.645], [0.839, 13.492, 9.689], [5.555, 6.408, 5.307], [11.185, 11.864, 10.102], [3.912, 12.842, 11.851], [0.938, 0.781, 12.771], [10.128, 9.771, 2.093], [9.149, 9.599, 12.144], [9.343, 8.826, 8.222], [3.196, 5.332, 2.856], [13.852, 5.741, 12.123], [8.864, 8.407, 4.883], [11.234, 13.363, 2.766], [13.703, 0.995, 6.867], [6.996, 11.612, 9.705], [11.906, 2.169, 11.507], [12.412, 8.615, 4.847], [2.192, 8.356, 1.755], [11.649, 3.85, 6.259], [8.206, 12.282, 0.257], [12.025, 0.905, 14.207], [4.343, 3.723, 7.815], [13.787, 11.143, 2.505], [5.786, 9.526, 2.931], [3.299, 8.033, 5.549], [12.611, 13.513, 6.126], [10.504, 5.739, 3.121], [2.572, 7.134, 9.515], [0.334, 8.411, 5.155], [4.114, 4.717, 0.792], [0.836, 5.036, 6.936], [12.191, 3.221, 9.362]]}}, "run_times": ["melt and quench on a learned NEP in LAMMPS, and an anneal on PET-MAD-S 1.6, 6 runs (100 atoms): 662 to 1,151 s each on 4 vCPUs (AMD EPYC, Intel Xeon).", "r²SCAN+rVV10 relaxation in VASP, 6 runs (100 atoms): 329 to 2,571 s each on 16 vCPUs (AMD EPYC, Intel Xeon).", "r²SCAN response to a field in VASP, 4 runs (100 atoms): 1,100 to 1,760 s each on 16 vCPUs (Intel Xeon).", "r²SCAN+rVV10 force constants in VASP, 4 runs (100 atoms): 695 to 991 s each on 16 vCPUs (AMD EPYC, Intel Xeon).", "r²SCAN+rVV10 elastic constants in VASP, 6 runs (100 atoms): 583 to 1,169 s each on 16 vCPUs (AMD EPYC, Intel Xeon).", "HSE06 levels in VASP, 4 runs (100 atoms): 153 to 191 s each on 16 vCPUs (Intel Xeon).", "r²SCAN optical spectrum in VASP, 4 runs (100 atoms): 513 to 799 s each on 16 vCPUs (AMD EPYC, Intel Xeon)."]}